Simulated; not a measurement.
{"material": "amorphous SiO₂/largely crystalline HfO₂ with an oxide layer of 75% Th and 25% Al", "family": "dipole layers between amorphous silica and largely crystalline hafnia", "design": {"dopant": "Th", "codopant": "Al", "share": 25}, "added_cations_1e14_per_cm2": {"Al": 1.81, "Th": 5.44}, "method": "Learned potentials made this structure. NEP89 quenched the two films, and PET-MAD relaxed them, and then, with every mass set to 25 u, melted the middle of the stack at 5000 K, held it at 3200 K for 4.5 ps, cooled it to 1400 K in 9 ps and then to 100 K, and relaxed it. r²SCAN at 500 eV (PAW, Γ point, dipole correction) then relaxed it for up to 12 steps, towards 0.12 eV/Å. Atoms tagged 0 stayed where the potentials put them, and those tagged 2 moved as one body. The undoped stacks' and crystalline oxides' values were calculated beforehand in the DFT code, with the same PAW files. A threshold shift is the vacuum step of a blank, which is the same stack with a layer of HfO₂, less this stack's.", "check_against_measurements": "This method missed its check: for six elements, differences between mean shifts were 0.32 V off, where 0.25 was allowed and predicting no change gives 0.44. That supports a large change's direction, and not its size. The other quantities are unchecked. Measured with Al alone, in other stacks: +40 mV for each 10¹⁴/cm² (Suarez-Segovia et al., IEEE Electron Device Letters), and +0.12 V for 0.56 nm of its oxide (Zheng et al., IEEE Transactions on Electron Devices, 2022). No measured shift was compared for Th.", "limits": "There is no silicon channel, gate metal or fixed charge, and the layer was put at the interface by hand. The potentials have no explicit long-range electrostatics. PET-MAD's energies favour large dipoles more than r²SCAN's do, so it probably exaggerates differences between layers. The slab's free faces can set its gap. The melt's height is fixed by an assumed volume for each oxide, which the added thickness mostly repeats.", "note": "This is one small glass. Its step scatters from glass to glass by 0.6 to 1.2 V, depending on the layer, so only the mean of many is a prediction. A state's shares are as the DFT code divides it among the atoms, and another division would give other shares.", "zero_of_the_shifts": "The blank only adds HfO₂ to HfO₂, which should shift nothing, yet its vacuum step lies 0.26 ± 0.05 V from that of the stack with no layer, for an unknown cause. So the zero of these shifts is unsure by about that much, and those from the blank were mostly more negative than the measured ones. This layer's mean shift is negative from the blank and positive from the stack with no layer, so the calculation doesn't show which way it moves a threshold.", "threshold_shift_of_all_cells_V": {"mean": -0.252, "standard_error": 0.064, "cells": 127, "mean_from_the_stack_with_no_layer": 0.019}, "r2SCAN": {"vacuum_step_hafnia_less_silica_eV": -1.576, "slab_gap_eV": 4.385, "highest_filled_state_shares": {"Si": 0.0, "O": 0.95, "Hf": 0.05, "Th": 0.0, "Al": 0.0}, "lowest_empty_state_shares": {"Si": 0.0, "O": 0.44, "Hf": 0.28, "Th": 0.28, "Al": 0.0}, "threshold_shift_V": -0.399, "largest_force_left_eV_per_angstrom": 0.065, "dopants": {"Al": {"effective_coordination_number": 3.96, "oxygen_bond_angstrom": 1.741, "share_of_its_oxygens_on_Si": 0.71, "share_of_its_oxygens_on_Hf": 0.14}, "Th": {"effective_coordination_number": 5.81, "oxygen_bond_angstrom": 2.359, "share_of_its_oxygens_on_Si": 0.32, "share_of_its_oxygens_on_Hf": 0.56}}, "Si_O_Si_bridges": 42, "oxygens_on_one_Si": 12, "O_O_bonds": 0}, "structure_from_the_learned_potentials": {"cell_angstrom": [10.5, 10.5, 30.0], "elements": "Si Si O O O Si O Si Si O O Si O O Si O O O O O O Si O O Si Si Si Si O O O Si O O O O Si O Si O O O O O Si O O O Si O O Si O Si O O Si O O O Si O Si O O O O O Si O Si O O O O Hf O Hf O Hf O O Hf O Hf Hf O O Hf O O O Hf O Hf O Hf O O O Hf O Hf O Hf Hf O Hf O O O O O O O O O O O O Hf O O O O Hf Hf O O Hf O O O Hf Hf Hf O Hf O O Hf O O O Th O O O O O O Th O Al Th O Al O O O O Th Th O Th O O", "tags": "01101100010001111011011010111101100111011111110010010011101000001100010021211111222212222112121221111122111221211121212122121212122221222111221111111111111111111111111", "positions_angstrom": [[5.265, 9.789, 6.5], [7.602, 5.74, 9.592], [2.928, 3.172, 12.165], [4.364, 3.748, 6.905], [8.678, 5.123, 10.67], [4.044, 4.356, 12.314], [2.082, 4.79, 7.555], [4.171, 7.804, 8.513], [0.012, 1.104, 7.227], [3.35, 8.26, 14.625], [4.382, 6.175, 8.233], [0.307, 8.926, 6.235], [2.952, 1.602, 7.71], [1.17, 1.621, 13.149], [8.886, 9.152, 11.308], [5.008, 4.349, 13.675], [7.76, 10.248, 10.846], [5.263, 8.869, 7.877], [0.122, 3.303, 11.445], [1.244, 9.752, 14.3], [6.665, 4.502, 9.025], [1.51, 5.816, 12.739], [1.834, 2.934, 9.436], [0.81, 10.486, 6.338], [7.936, 6.466, 16.032], [8.231, 9.89, 6.472], [2.82, 9.577, 13.837], [6.939, 7.057, 12.178], [9.341, 2.968, 17.062], [3.025, 9.523, 12.241], [0.596, 0.721, 8.725], [6.635, 4.575, 14.04], [1.126, 4.348, 13.57], [3.448, 6.298, 5.864], [4.139, 8.991, 5.574], [10.092, 9.895, 12.013], [3.744, 9.803, 10.818], [6.736, 2.239, 10.952], [2.056, 1.378, 9.043], [1.014, 6.992, 13.655], [9.384, 8.311, 10.018], [7.819, 6.843, 17.625], [6.72, 6.722, 10.569], [7.425, 3.191, 14.062], [10.222, 4.665, 10.635], [5.162, 0.039, 11.02], [1.498, 8.148, 5.444], [10.365, 4.466, 9.032], [1.336, 3.039, 12.52], [6.758, 9.815, 5.813], [2.825, 8.132, 7.655], [5.952, 3.332, 9.988], [8.307, 6.558, 8.324], [2.994, 7.885, 6.047], [3.915, 8.374, 10.024], [2.802, 0.396, 10.066], [6.582, 0.666, 11.463], [8.932, 0.849, 6.864], [8.232, 8.035, 12.297], [9.318, 9.075, 5.546], [3.603, 5.219, 7.125], [0.397, 2.699, 7.116], [4.455, 2.186, 7.511], [5.073, 0.924, 6.674], [4.981, 4.184, 10.998], [0.712, 5.766, 11.314], [5.297, 2.321, 8.91], [10.45, 8.149, 7.654], [1.056, 3.74, 8.225], [5.715, 7.834, 12.884], [9.045, 8.014, 8.483], [8.076, 9.159, 7.905], [2.089, 5.632, 24.496], [2.003, 9.95, 20.773], [9.084, 5.632, 24.493], [9.066, 8.175, 18.617], [5.208, 7.362, 16.585], [3.905, 5.854, 20.361], [0.088, 9.727, 18.888], [7.378, 0.282, 20.354], [9.078, 2.822, 24.552], [2.083, 0.381, 24.502], [0.336, 1.673, 24.13], [0.34, 0.42, 22.547], [9.092, 3.103, 19.184], [9.091, 9.511, 23.033], [9.089, 0.383, 24.504], [0.335, 3.146, 22.744], [3.837, 6.922, 24.128], [9.2, 4.438, 20.867], [3.567, 6.92, 18.502], [5.586, 8.072, 24.555], [7.268, 5.512, 20.36], [5.582, 0.381, 24.489], [1.978, 8.512, 19.096], [7.344, 0.414, 22.546], [2.087, 4.259, 23.025], [8.968, 6.852, 20.171], [0.939, 1.612, 16.061], [9.039, 9.612, 20.885], [6.179, 1.338, 17.51], [3.913, 9.286, 19.205], [9.082, 4.257, 23.027], [7.322, 5.668, 22.546], [0.316, 5.868, 20.295], [4.046, 0.344, 20.408], [6.799, 5.268, 15.557], [5.58, 4.261, 23.029], [2.089, 2.824, 24.553], [7.423, 4.159, 18.952], [2.087, 8.074, 24.554], [5.771, 6.869, 19.838], [2.055, 7.013, 20.579], [9.296, 0.875, 14.356], [7.341, 8.392, 22.743], [5.676, 9.749, 21.005], [5.582, 5.63, 24.507], [7.268, 9.249, 18.83], [3.824, 0.412, 22.541], [2.064, 4.425, 20.828], [5.587, 9.503, 23.025], [5.579, 2.822, 24.553], [4.878, 2.58, 16.76], [3.838, 8.388, 22.736], [2.092, 9.319, 17.154], [3.832, 1.672, 24.122], [2.099, 3.276, 19.117], [3.834, 3.136, 22.728], [5.53, 4.626, 20.994], [7.336, 6.921, 24.13], [0.34, 8.392, 22.733], [0.341, 5.669, 22.541], [7.329, 3.142, 22.734], [0.082, 0.444, 20.491], [0.339, 6.925, 24.124], [2.088, 9.51, 23.027], [3.841, 5.665, 22.544], [5.428, 8.246, 18.351], [3.077, 1.507, 19.039], [0.468, 7.184, 18.532], [7.332, 1.675, 24.124], [9.092, 8.072, 24.556], [5.7, 1.287, 19.559], [7.268, 0.835, 15.855], [4.114, 5.21, 16.88], [0.488, 1.964, 19.24], [3.859, 4.425, 18.939], [7.196, 5.643, 12.964], [2.373, 3.42, 17.105], [7.514, 7.772, 15.17], [9.624, 8.822, 16.661], [0.415, 4.074, 16.072], [5.165, 10.158, 17.072], [0.111, 0.29, 13.357], [5.686, 8.912, 14.813], [3.748, 0.234, 14.545], [7.637, 1.487, 14.237], [6.672, 0.564, 13.099], [0.338, 4.475, 18.731], [8.907, 1.693, 20.718], [2.102, 5.792, 16.167], [9.566, 0.603, 16.708], [0.992, 7.762, 15.733], [3.116, 5.7, 12.424], [3.0, 0.976, 16.593], [9.496, 5.937, 15.799], [8.069, 1.267, 18.461]]}, "structure_after_r2SCAN": {"cell_angstrom": [10.5, 10.5, 30.0], "elements": "Si Si O O O Si O Si Si O O Si O O Si O O O O O O Si O O Si Si Si Si O O O Si O O O O Si O Si O O O O O Si O O O Si O O Si O Si O O Si O O O Si O Si O O O O O Si O Si O O O O Hf O Hf O Hf O O Hf O Hf Hf O O Hf O O O Hf O Hf O Hf O O O Hf O Hf O Hf Hf O Hf O O O O O O O O O O O O Hf O O O O Hf Hf O O Hf O O O Hf Hf Hf O Hf O O Hf O O O Th O O O O O O Th O Al Th O Al O O O O Th Th O Th O O", "tags": "01101100010001111011011010111101100111011111110010010011101000001100010021211111222212222112121221111122111221211121212122121212122221222111221111111111111111111111111", "positions_angstrom": [[5.265, 9.789, 6.5], [7.581, 5.756, 9.578], [2.899, 3.221, 12.112], [4.364, 3.748, 6.905], [8.648, 5.148, 10.665], [4.005, 4.408, 12.257], [2.082, 4.79, 7.555], [4.171, 7.804, 8.513], [0.012, 1.104, 7.227], [3.26, 8.316, 14.567], [4.382, 6.175, 8.233], [0.307, 8.926, 6.235], [2.952, 1.602, 7.71], [1.138, 1.685, 13.103], [8.84, 9.198, 11.263], [4.937, 4.393, 13.636], [7.719, 10.28, 10.767], [5.263, 8.869, 7.877], [0.063, 3.326, 11.42], [1.146, 9.803, 14.214], [6.665, 4.502, 9.025], [1.482, 5.88, 12.659], [1.834, 2.933, 9.438], [0.81, 10.486, 6.338], [7.819, 6.523, 15.936], [8.231, 9.89, 6.472], [2.723, 9.612, 13.761], [6.877, 7.126, 12.115], [9.199, 3.012, 16.933], [2.947, 9.5, 12.18], [0.596, 0.721, 8.725], [6.564, 4.633, 13.964], [1.1, 4.413, 13.486], [3.448, 6.298, 5.864], [4.139, 8.991, 5.574], [10.033, 9.979, 11.949], [3.72, 9.788, 10.792], [6.713, 2.26, 10.939], [2.056, 1.378, 9.043], [0.938, 7.054, 13.544], [9.372, 8.319, 10.015], [7.705, 6.873, 17.532], [6.691, 6.77, 10.508], [7.372, 3.259, 13.963], [10.186, 4.692, 10.612], [5.126, 0.038, 10.992], [1.498, 8.148, 5.444], [10.365, 4.466, 9.032], [1.308, 3.093, 12.454], [6.758, 9.815, 5.813], [2.825, 8.132, 7.655], [5.94, 3.349, 9.976], [8.307, 6.558, 8.324], [2.994, 7.885, 6.047], [3.905, 8.358, 10.017], [2.792, 0.384, 10.044], [6.543, 0.682, 11.405], [8.932, 0.849, 6.864], [8.17, 8.1, 12.262], [9.318, 9.075, 5.546], [3.603, 5.219, 7.125], [0.397, 2.699, 7.116], [4.455, 2.186, 7.511], [5.073, 0.924, 6.674], [4.961, 4.219, 10.964], [0.711, 5.789, 11.229], [5.297, 2.321, 8.91], [10.45, 8.149, 7.654], [1.056, 3.74, 8.225], [5.628, 7.897, 12.774], [9.045, 8.014, 8.483], [8.076, 9.159, 7.905], [1.925, 5.67, 24.34], [1.844, 10.006, 20.632], [8.921, 5.67, 24.337], [8.911, 8.234, 18.526], [5.105, 7.434, 16.479], [3.758, 5.925, 20.214], [-0.078, 9.8, 18.749], [7.225, 0.333, 20.208], [8.914, 2.861, 24.396], [1.92, 0.42, 24.346], [0.172, 1.712, 23.974], [0.176, 0.458, 22.391], [8.947, 3.152, 19.052], [8.928, 9.549, 22.877], [8.926, 0.422, 24.348], [0.171, 3.185, 22.588], [3.673, 6.96, 23.972], [9.038, 4.483, 20.717], [3.406, 7.029, 18.366], [5.423, 8.11, 24.4], [7.108, 5.551, 20.194], [5.418, 0.42, 24.333], [1.834, 8.577, 18.969], [7.181, 0.453, 22.39], [1.924, 4.298, 22.869], [8.812, 6.895, 20.058], [0.817, 1.674, 15.956], [8.881, 9.652, 20.728], [6.069, 1.425, 17.371], [3.745, 9.401, 19.042], [8.918, 4.296, 22.871], [7.159, 5.706, 22.39], [0.161, 5.923, 20.15], [3.9, 0.424, 20.264], [6.698, 5.316, 15.478], [5.416, 4.3, 22.873], [1.925, 2.862, 24.397], [7.26, 4.178, 18.806], [1.923, 8.112, 24.398], [5.608, 6.911, 19.681], [1.906, 7.07, 20.452], [9.228, 0.986, 14.261], [7.178, 8.431, 22.588], [5.514, 9.797, 20.848], [5.418, 5.668, 24.351], [7.111, 9.298, 18.694], [3.661, 0.451, 22.385], [1.904, 4.465, 20.692], [5.424, 9.542, 22.869], [5.416, 2.86, 24.397], [4.751, 2.622, 16.602], [3.674, 8.427, 22.58], [1.928, 9.39, 17.03], [3.668, 1.711, 23.966], [1.951, 3.358, 18.964], [3.67, 3.174, 22.572], [5.371, 4.671, 20.837], [7.172, 6.96, 23.974], [0.176, 8.431, 22.578], [0.178, 5.708, 22.385], [7.166, 3.18, 22.578], [-0.074, 0.506, 20.343], [0.176, 6.964, 23.968], [1.925, 9.548, 22.871], [3.677, 5.704, 22.389], [5.265, 8.339, 18.231], [2.922, 1.597, 18.92], [0.311, 7.252, 18.424], [7.169, 1.714, 23.968], [8.928, 8.11, 24.4], [5.554, 1.337, 19.405], [7.18, 0.901, 15.747], [3.959, 5.312, 16.721], [0.341, 2.032, 19.11], [3.69, 4.531, 18.784], [7.117, 5.706, 12.897], [2.253, 3.492, 16.959], [7.403, 7.817, 15.062], [9.466, 8.877, 16.548], [0.274, 4.112, 15.943], [5.046, 10.243, 16.94], [0.045, 0.381, 13.286], [5.576, 8.973, 14.706], [3.644, 0.296, 14.426], [7.564, 1.553, 14.145], [6.622, 0.587, 13.038], [0.193, 4.542, 18.587], [8.755, 1.744, 20.594], [1.936, 5.86, 16.032], [9.467, 0.644, 16.625], [0.832, 7.829, 15.63], [3.093, 5.761, 12.376], [2.885, 1.035, 16.476], [9.373, 5.995, 15.68], [7.944, 1.306, 18.343]]}, "run_times": ["melt and quench of 2 cells with the learned potential PET-MAD, 64 runs (167 atoms): 3,600 to 5,682 s each on 4 vCPUs (AMD EPYC).", "r²SCAN relaxation, 127 runs (167 atoms): 162 to 1,112 s each on 16 vCPUs (AMD EPYC, Intel Xeon).", "HSE06 single point, 4 runs (167 atoms): 688 to 862 s each on 16 vCPUs (AMD EPYC, Intel Xeon)."]}